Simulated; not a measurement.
{"formula": "Ba5Eu8Zn4O21", "space_group": "I4/m", "property": "a calculation that gave no result", "of": {"calculation": "magnetocrystalline anisotropy", "settings": {"functional": "r2SCAN", "self-consistent": true}}, "method": {"name": "magnetocrystalline anisotropy, for the crystal as relaxed in r²SCAN", "program": "dft"}, "notes": ["The remaining notes are on the crystal's structure and ground state.", "r²SCAN puts Eu's filled 4f levels too high, which narrows the gap of a compound of divalent Eu or closes it, and its volume can be 5% too small. It also binds trivalent Eu too weakly, by about 0.6 eV for each Eu atom beyond its usual error, in our test against measurement.", "Beside the open 4f shell of trivalent Ce, Eu or Yb, the gap in r²SCAN usually opens at the 4f levels, and was 4 to 8 times too narrow in our tests on five oxides.", "r²SCAN can choose the wrong magnetic order, or give one to a crystal that really has none."], "caution": "The crystal's structure or ground state is in some doubt; see the notes after the results.", "structure": {"cell": {"a": 13.973, "c": 5.773}, "sites": [["Ba", "2a", 0, 0, 0], ["Ba", "8h", 0.1381, 0.4683, 0], ["Eu", "8h", 0.1657, 0.7504, 0], ["Eu", "8h", 0.3572, 0.5886, 0], ["Zn", "8h", 0.0424, 0.2533, 0], ["O", "2b", 0, 0, 0.5], ["O", "8h", 0.0319, 0.6258, 0], ["O", "16i", 0.0455, 0.8207, 0.2463], ["O", "16i", 0.1463, 0.2605, 0.2444]], "relaxed_in": "r²SCAN", "starting_structure": "a measured one from the Crystallography Open Database"}, "ground_state": {"method": "r²SCAN", "program": "dft", "energy_above_hull_meV_per_atom": 0, "magnetic_order": "ferromagnetic"}, "notes_on_the_results": {"notes": ["The anisotropy is not settled, since the spins' response to spin–orbit coupling comes out unstable. An unstable response may be the method's fault, or the calculated collinear order may be no minimum.", "The remaining notes are on the crystal's structure and ground state.", "Its Eu has a moment of about 6 μB, which marks it as trivalent, or nearly so. The real trivalent ion has no moment in its ground state, since its orbital moment, which is left out here, cancels its spin. r²SCAN also puts its one empty majority-spin 4f level at or just above the Fermi level, which closes any real gap or makes it far too narrow."]}, "run_times": {"this_calculation": ["r²SCAN single point with force-theorem magnetic anisotropy, stopped by an error, 3 runs (38 atoms, 24 k-points, spin-polarised): 1.8 to 4.9 min each on 16 vCPUs (AMD EPYC), summing to 9.6 min."]}}